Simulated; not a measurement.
{"formula": "RhPd2Ga8", "space_group": "C2/m", "property": "Bader charges", "method": {"name": "r²SCAN, with Bader's analysis of the density", "program": "our DFT code", "known_error": "In our tests on over 100 crystals, our DFT code's and VASP's mean charges of an element differed by 0.01 e in the median, and by about 0.3 e at most, in perchlorates, where our DFT code's match a calculation with all the electrons."}, "notes": ["Sites are numbered by element in the order of the structure's list, and are given only where an element's atoms differ by 0.05 e or more.", "A Bader charge is not an oxidation state: in a salt it's usually smaller, and in an alloy it also counts how the atoms share the space.", "Our own script averages the atoms' charges, and gives any maximum of the density on a bond between two like atoms of a non-metal or metalloid to those atoms.", "Electrons between the atoms, as in an electride, count as an atom's unless the density has a maximum there."], "structure": {"cell": {"a": 17.293, "b": 4.012, "c": 5.277, "beta": 102.44}, "sites": [["Rh", "2a", 0, 0, 0], ["Pd", "4i", 0.3058, 0, 0.3751], ["Ga", "4i", 0.1128, 0, 0.7794], ["Ga", "4i", 0.136, 0, 0.307], ["Ga", "4i", 0.2842, 0, 0.8693], ["Ga", "4i", 0.4798, 0, 0.7107]], "relaxed_in": "r²SCAN", "starting_structure": "a calculated one from the Alexandria database"}, "values": {"mean_charges_e": {"Rh": -0.96, "Pd": -0.67, "Ga": 0.29}, "charges_of_unlike_sites_e": {"Ga1": 0.33, "Ga2": 0.2, "Ga3": 0.26, "Ga4": 0.35}, "mean_basin_volumes_Å3": {"Rh": 19.2, "Pd": 18.6, "Ga": 15.3}}, "ground_state": {"method": "r²SCAN", "program": "our DFT code", "energy_above_hull_meV_per_atom": 60, "magnetic_order": "none"}, "run_times": {"this_property": ["Our DFT code, r²SCAN single point with Bader charges (11 atoms, 630 k-points): 19 s on 16 vCPUs (AMD EPYC)."]}}